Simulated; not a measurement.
{"formula": "C12H17NO4", "space_group": "C2/c", "property": "band gap under pressure", "method": {"name": "r²SCAN+rVV10, from cells of slightly less and more volume with the shape and atoms relaxed, at 0 K", "program": "dft", "known_error": "In our tests of r²SCAN on nine mostly stiff crystals without moments, the gap's dE/d ln V was on average 1.0 eV from the measured one and its dE/dP 7 meV per GPa, though a soft crystal's error per GPa can be many times that."}, "notes": ["Its molecules, chains or layers are only weakly bound to one another, so the modulus, and any slope per GPa, is rough.", "The remaining notes are on the crystal's structure and ground state.", "The gap in r²SCAN+rVV10 is typically 20 to 30% too narrow, by our tests."], "caution": "Some of these results are doubtful; see the notes after them.", "values": {"gap_slope_with_pressure_meV_per_GPa": -38.2, "gap_slope_with_log_volume_eV": 0.57, "least_direct_gap_slope_with_log_volume_eV": 0.48, "hydrostatic_bulk_modulus_GPa": 14.9}, "structure": {"cell": {"a": 15.38, "b": 9.029, "c": 11.36, "beta": 131.97}, "sites": [["C", "8f", 0.0181, 0.1158, 0.9373], ["C", "8f", 0.0539, 0.4458, 0.2062], ["C", "8f", 0.092, 0.2539, 0.3867], ["C", "8f", 0.0929, 0.0528, 0.6523], ["C", "8f", 0.1104, 0.0632, 0.0885], ["C", "8f", 0.1939, 0.1071, 0.8166], ["H", "4c", 0.25, 0.25, 0], ["H", "8f", 0.0149, 0.4855, 0.8933], ["H", "8f", 0.0322, 0.2047, 0.8877], ["H", "8f", 0.0501, 0.1799, 0.4111], ["H", "8f", 0.0923, 0.3752, 0.1735], ["H", "8f", 0.1203, 0.4858, 0.8081], ["H", "8f", 0.133, 0.1901, 0.3536], ["H", "8f", 0.1548, 0.3253, 0.4878], ["H", "8f", 0.1971, 0.1108, 0.1583], ["O", "8f", 0.1733, 0.2237, 0.8602], ["O", "8f", 0.2118, 0.46, 0.1003], ["N", "4e", 0, 0.3498, 0.25]], "relaxed_in": "r²SCAN+rVV10", "starting_structure": "a measured one from the Crystallography Open Database"}, "ground_state": {"method": "r²SCAN+rVV10", "program": "dft", "energy_above_hull_meV_per_atom": 145, "band_gap_eV": 3.62, "magnetic_order": "none"}, "notes_on_the_results": {"notes": ["With 2% less and more volume (steps of 0.02 in ln V), and the shape and atoms relaxed, the pressure changes by +0.32 and −0.27 GPa, which is a bulk modulus of 14.9 GPa. Each 1% of volume changes a by 0.65%, b by 0.35% and c by 0.27%, and the angles too.", "The r²SCAN+rVV10 gap changes by −13 meV when squeezed and by +10 meV when stretched, so dE/d ln V is 0.57 eV and dE/dP is −38.2 meV per GPa.", "The least direct gap changes by −12 meV when squeezed and by +7 meV when stretched, so its dE/d ln V is 0.48 eV and its dE/dP is −32.2 meV per GPa. The two sides differ, so that slope is rough.", "A slope of under 1 eV in the volume is within the method's error, so even its sign is unsure.", "The remaining notes are on the crystal's structure and ground state.", "Its volume ends 6% smaller than in the measured structure from which it began. The calculation leaves out thermal and zero-point expansion."]}, "run_times": {"this_property": ["r²SCAN+rVV10 relaxation in a fixed cell, 9 runs (68 atoms, 72 k-points): from 25 s (1 step) to 77 s (6 steps) on 16 vCPUs, summing to 8.1 min.", "r²SCAN+rVV10 single point with band energies, 3 runs (68 atoms, 18 k-points, bands at 15 k-points): 7 to 19 s each on 16 vCPUs, summing to 44 s.", "Together these used 2.3 vCPU-hours."]}}